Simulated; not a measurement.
{"formula": "Cs3HI2", "space_group": "P-3m1", "property": "Bader charges", "method": {"name": "r²SCAN+rVV10, with Bader's analysis of the density", "program": "our DFT code", "known_error": "In our tests on over 100 crystals, our DFT code's and VASP's mean charges of an element differed by 0.01 e in the median, and by about 0.3 e at most, in perchlorates, where our DFT code's match a calculation with all the electrons."}, "notes": ["A Bader charge is not an oxidation state: in a salt it's usually smaller, and in an alloy it also counts how the atoms share the space.", "Our own script averages the atoms' charges, and gives any maximum of the density on a bond between two like atoms of a non-metal or metalloid to those atoms.", "The values leave out spin–orbit coupling.", "The remaining notes are on the crystal's structure and ground state.", "The gap in r²SCAN+rVV10 is typically 20 to 30% too narrow, by our tests."], "values": {"mean_charges_e": {"Cs": 0.8, "H": -0.78, "I": -0.81}, "mean_basin_volumes_Å3": {"Cs": 42.6, "H": 24.9, "I": 62.2}}, "structure": {"cell": {"a": 5.091, "c": 12.652}, "sites": [["Cs", "1a", 0, 0, 0], ["Cs", "2d", "1/3", "2/3", 0.378], ["H", "1b", 0, 0, 0.5], ["I", "2d", "1/3", "2/3", 0.8105]], "relaxed_in": "r²SCAN+rVV10", "starting_structure": "a calculated one from the Open Quantum Materials Database"}, "ground_state": {"method": "r²SCAN+rVV10", "program": "our DFT code", "energy_above_hull_meV_per_atom": 58, "magnetic_order": "none"}, "notes_on_the_results": {"notes": ["The basins leave out 2% of the cell, where the density is under 0.001 electrons per bohr³."]}, "run_times": {"this_property": ["Our DFT code, r²SCAN+rVV10 single point with Bader charges (6 atoms, 144 k-points): 28 s on 4 vCPUs (Intel Xeon)."]}}